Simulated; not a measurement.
{"material": "Ta₃Sn on GaP(001)", "family": "metallic compounds on III–V and II–VI semiconductors", "design": {"semiconductor": "GaP", "face": "(001)", "contact": "Ta3Sn"}, "name": "Ta₃Sn on GaP(001)", "semiconductor": "GaP", "semiconductor_face": "(001)", "contact": "Ta3Sn", "contact_structure": "relaxed from COD 4123983", "contact_space_group": "Pm-3n", "spin": "none, so any magnetic order is left out", "terminating_element": null, "segregated_element": null, "method": "Periodic cells of alternating semiconductor and contact, each with two interfaces and its own orientation of the contact, which takes the strain. The learned potential PET-MAD chose each cell's endings and arrangement. Our DFT code then relaxed all but the semiconductor's middle in r²SCAN (PAW, 480 eV). A barrier joins r²SCAN's Fermi level to the bulk's HSE06 band edges through the electrostatic potential in that middle, with spin–orbit coupling in the valence edge. It and the interface energy are means of the cell's two interfaces. The interface energy is against the bulk semiconductor and the strained contact, whose strain energy is the learned potential's, at the chemical potentials given, which are in the middle of any range that is left free, and against the pure element for any added atoms. That with no reservoir has each cell at the potentials that favour it least, of those that the two crystals allow. A relaxation has settled once its forces are under 0.12 eV/Å and the next step promises under 0.03 eV, or once they are under 0.35 eV/Å and two steps have gained under 0.03 eV.", "check_against_measurements": {"summary": "This method failed its comparison with measurements on such contacts. Against 47 published barriers of cleanly laid contacts on III–V crystals, nearly all pure metals and two on an antimony-covered face, it was 0.30 eV off (root mean square), and 0.19 eV too low on average. The difference between two contacts on one crystal was 0.22 eV off, which is worse than the 0.17 eV of predicting none, though the difference between two semiconductors under one metal did beat that. These compounds, the ordered alloys and interface energies are unchecked. So these values are this method's, and aren't known to be a real contact's.", "properties": {}}, "notes": ["with one cell, the barrier is that of the arrangement found, and another search could give a different one", "every interface is clean and at 0 K; the search lets the outer 3 to 4 Å of each crystal mix, which for a reactive metal can take up most or all of the contact, as that may be only 11 Å thick", "the search is short and can miss the lowest arrangement, and the barriers have no image lowering or band bending", "the k-mesh is shifted to leave out the zone's centre, so states at a band's very edge aren't sampled; a negative barrier means that the Fermi level lies in the band, and its size is rough", "VASP supplied the band edges' small steps from the k-mesh to the true extrema, and the spin–orbit shift"], "caution": "Some of these results are doubtful; see the notes after them.", "electron_barrier_eV": 0.99, "hole_barrier_eV": 1.25, "hse06_band_gap_eV": 2.23, "interface_energy_J_per_m2": 0.67, "interface_energy_with_no_reservoir_J_per_m2": 0.97, "values_are": "means over the cells", "cells_without_a_result": 0, "barrier_standard_error_eV": 0.14, "barrier_standard_error_is": "from the 0.14 eV by which such a contact's cells usually scatter", "chemical_potentials_against_the_elements_eV": {"Ga": -0.53, "P": -0.53, "Ta": -0.08, "Sn": -0.23}, "cells": [{"contact_face": "(100)", "contact_strains_percent": [2.9, 2.9], "area_angstrom2": 59.4, "formula": "Ga32P36Sn14Ta40", "electron_barrier_eV": 0.99, "hole_barrier_eV": 1.25, "interface_energy_J_per_m2": 0.67, "k_mesh": [4, 4, 1], "largest_force_eV_per_angstrom": 0.059, "relaxation_settled": true, "thickest_mixed_layer_angstrom": 0.0, "contact_atoms": 54, "contact_atoms_over_3.6_angstrom_from_the_semiconductors": 38, "structure_from_the_learned_potential": {"lattice_angstrom": [[7.707, 0.0, 0.0], [0.0, 7.707, 0.0], [-3.81, -3.819, 40.548]], "species": ["Ta", "Ta", "Sn", "Sn", "Ta", "Ta", "Ta", "Ta", "Ta", "Ta", "Sn", "Sn", "Ta", "Ta", "P", "P", "P", "P", "Ga", "Ga", "Ga", "Ga", "P", "P", "P", "P", "Ga", "Ga", "Ga", "Ga", "P", "P", "P", "P", "Ga", "Ga", "Ga", "Ga", "P", "P", "P", "P", "Ga", "Ga", "Ga", "Ga", "P", "P", "P", "P", "Ga", "Ga", "Ga", "Ga", "P", "P", "P", "P", "Ga", "Ga", "Ga", "Ga", "P", "P", "P", "P", "Ga", "Ga", "Ga", "Ga", "P", "P", "P", "P", "Ga", "Ga", "Ga", "Ga", "P", "P", "P", "P", "Ta", "Ta", "Sn", "Sn", "Ta", "Ta", "Ta", "Ta", "Ta", "Ta", "Sn", "Sn", "Ta", "Ta", "Ta", "Ta", "Ta", "Ta", "Sn", "Sn", "Ta", "Ta", "Ta", "Ta", "Ta", "Ta", "Ta", "Ta", "Sn", "Sn", "Ta", "Ta", "Ta", "Ta", "Sn", "Sn", "Ta", "Ta", "Ta", "Ta"], "cartesian_positions_angstrom": [[5.58, 4.002, -14.462], [1.726, 0.148, -14.461], [2.724, 2.985, -14.445], [6.578, 6.839, -14.445], [7.565, 2.03, -14.394], [3.711, 5.883, -14.394], [0.848, 4.932, -12.887], [4.702, 1.079, -12.887], [7.563, 0.157, -11.977], [3.709, 4.011, -11.977], [6.564, 3.123, -11.899], [2.71, 6.977, -11.899], [1.756, 2.072, -11.866], [5.61, 5.926, -11.866], [3.954, 2.04, -10.464], [0.1, 5.894, -10.464], [7.67, 1.7, -10.051], [3.816, 5.554, -10.051], [2.025, 1.947, -8.892], [5.878, 5.801, -8.892], [1.822, 5.778, -8.777], [5.676, 1.925, -8.777], [1.935, 0.034, -7.502], [5.789, 3.888, -7.502], [1.924, 3.831, -7.482], [5.779, 7.684, -7.482], [3.862, 3.871, -6.125], [3.85, -0.014, -6.116], [-0.004, 3.84, -6.116], [0.008, 0.017, -6.125], [3.854, 5.781, -4.769], [3.854, 1.927, -4.769], [0.0, 5.781, -4.769], [0.0, 1.927, -4.769], [5.781, 1.927, -3.406], [5.781, 5.781, -3.406], [1.927, 1.927, -3.406], [1.927, 5.781, -3.406], [5.781, 3.854, -2.044], [5.781, 0.0, -2.044], [1.927, 3.854, -2.044], [1.927, 0.0, -2.044], [0.0, 0.0, -0.681], [0.0, 3.854, -0.681], [3.854, 0.0, -0.681], [3.854, 3.854, -0.681], [0.0, 1.927, 0.681], [0.0, 5.781, 0.681], [3.854, 1.927, 0.681], [3.854, 5.781, 0.681], [1.927, 5.781, 2.044], [1.927, 1.927, 2.044], [5.781, 5.781, 2.044], [5.781, 1.927, 2.044], [1.927, 0.0, 3.406], [1.927, 3.854, 3.406], [5.781, 0.0, 3.406], [5.781, 3.854, 3.406], [3.854, 3.854, 4.769], [3.854, 0.0, 4.769], [7.708, 3.854, 4.769], [7.708, 0.0, 4.769], [3.855, 5.784, 6.122], [3.85, 1.922, 6.152], [7.704, 5.776, 6.152], [7.709, 1.93, 6.122], [5.802, 1.933, 7.483], [1.949, 5.787, 7.483], [1.903, 1.921, 7.496], [5.757, 5.775, 7.496], [1.948, 3.859, 8.849], [5.802, 0.005, 8.849], [1.893, 7.698, 8.868], [5.746, 3.845, 8.868], [0.001, 3.962, 10.148], [3.855, 0.108, 10.148], [3.832, 3.752, 10.259], [7.685, 7.606, 10.26], [0.239, 1.962, 11.41], [4.093, 5.816, 11.41], [3.747, 1.827, 11.834], [7.6, 5.681, 11.834], [7.566, 0.174, 13.237], [3.712, 4.028, 13.237], [6.518, 3.072, 13.262], [2.664, 6.926, 13.263], [5.629, 5.926, 13.341], [1.776, 2.072, 13.341], [4.707, 1.077, 14.252], [0.853, 4.931, 14.252], [7.604, 2.066, 15.759], [3.75, 5.919, 15.759], [6.649, 6.909, 15.814], [2.796, 3.055, 15.814], [5.631, 4.049, 15.827], [1.777, 0.195, 15.827], [0.847, 4.967, 17.011], [4.7, 1.114, 17.011], [3.771, 4.009, 18.358], [7.625, 0.156, 18.358], [6.65, 3.028, 18.368], [2.796, 6.881, 18.368], [1.815, 2.05, 18.358], [5.668, 5.904, 18.358], [0.866, 4.956, 19.647], [4.72, 1.102, 19.647], [7.621, 2.049, 20.956], [3.768, 5.903, 20.956], [1.813, 0.149, 20.958], [5.666, 4.003, 20.958], [2.79, 3.028, 20.958], [6.644, 6.882, 20.958], [0.862, 4.957, 22.27], [4.716, 1.103, 22.27], [3.774, 4.008, 23.556], [7.628, 0.154, 23.556], [6.65, 3.026, 23.547], [2.796, 6.879, 23.547], [1.816, 2.052, 23.557], [5.67, 5.906, 23.557], [0.857, 4.968, 24.904], [4.711, 1.114, 24.904]]}, "structure_relaxed_in_r2scan": {"lattice_angstrom": [[7.707, 0.0, 0.0], [0.0, 7.707, 0.0], [-3.806, -3.742, 40.542]], "species": ["Ta", "Ta", "Sn", "Sn", "Ta", "Ta", "Ta", "Ta", "Ta", "Ta", "Sn", "Sn", "Ta", "Ta", "P", "P", "P", "P", "Ga", "Ga", "Ga", "Ga", "P", "P", "P", "P", "Ga", "Ga", "Ga", "Ga", "P", "P", "P", "P", "Ga", "Ga", "Ga", "Ga", "P", "P", "P", "P", "Ga", "Ga", "Ga", "Ga", "P", "P", "P", "P", "Ga", "Ga", "Ga", "Ga", "P", "P", "P", "P", "Ga", "Ga", "Ga", "Ga", "P", "P", "P", "P", "Ga", "Ga", "Ga", "Ga", "P", "P", "P", "P", "Ga", "Ga", "Ga", "Ga", "P", "P", "P", "P", "Ta", "Ta", "Sn", "Sn", "Ta", "Ta", "Ta", "Ta", "Ta", "Ta", "Sn", "Sn", "Ta", "Ta", "Ta", "Ta", "Ta", "Ta", "Sn", "Sn", "Ta", "Ta", "Ta", "Ta", "Ta", "Ta", "Ta", "Ta", "Sn", "Sn", "Ta", "Ta", "Ta", "Ta", "Sn", "Sn", "Ta", "Ta", "Ta", "Ta"], "cartesian_positions_angstrom": [[5.57, 3.941, -14.525], [1.716, 0.088, -14.525], [2.722, 2.939, -14.456], [6.575, 6.792, -14.456], [7.568, 1.981, -14.359], [3.714, 5.835, -14.359], [0.89, 4.94, -12.899], [4.744, 1.086, -12.899], [7.583, 0.181, -11.998], [3.729, 4.035, -11.998], [6.559, 3.171, -11.921], [2.705, 7.025, -11.921], [1.724, 2.11, -11.852], [5.578, 5.963, -11.852], [3.969, 2.004, -10.536], [0.115, 5.858, -10.536], [7.646, 1.704, -10.049], [3.792, 5.558, -10.049], [2.022, 1.948, -8.934], [5.875, 5.802, -8.934], [1.792, 5.784, -8.803], [5.646, 1.93, -8.803], [1.931, 0.036, -7.515], [5.785, 3.89, -7.515], [1.921, 3.832, -7.501], [5.775, 7.685, -7.501], [3.855, 3.872, -6.139], [3.85, -0.017, -6.133], [-0.004, 3.837, -6.133], [0.002, 0.018, -6.139], [3.854, 5.781, -4.769], [3.854, 1.927, -4.769], [0.0, 5.781, -4.769], [0.0, 1.927, -4.769], [5.781, 1.927, -3.406], [5.781, 5.781, -3.406], [1.927, 1.927, -3.406], [1.927, 5.781, -3.406], [5.781, 3.854, -2.044], [5.781, 0.0, -2.044], [1.927, 3.854, -2.044], [1.927, 0.0, -2.044], [0.0, 0.0, -0.681], [0.0, 3.854, -0.681], [3.854, 0.0, -0.681], [3.854, 3.854, -0.681], [0.0, 1.927, 0.681], [0.0, 5.781, 0.681], [3.854, 1.927, 0.681], [3.854, 5.781, 0.681], [1.927, 5.781, 2.044], [1.927, 1.927, 2.044], [5.781, 5.781, 2.044], [5.781, 1.927, 2.044], [1.927, 0.0, 3.406], [1.927, 3.854, 3.406], [5.781, 0.0, 3.406], [5.781, 3.854, 3.406], [3.854, 3.854, 4.769], [3.854, 0.0, 4.769], [7.708, 3.854, 4.769], [7.708, 0.0, 4.769], [3.851, 5.785, 6.12], [3.847, 1.922, 6.151], [7.7, 5.775, 6.151], [7.704, 1.932, 6.12], [5.799, 1.929, 7.496], [1.946, 5.783, 7.496], [1.895, 1.924, 7.505], [5.749, 5.777, 7.505], [1.943, 3.858, 8.866], [5.796, 0.004, 8.866], [1.882, 7.701, 8.88], [5.735, 3.848, 8.88], [-0.011, 3.988, 10.167], [3.843, 0.135, 10.167], [3.825, 3.755, 10.3], [7.678, 7.609, 10.3], [0.206, 1.987, 11.412], [4.06, 5.841, 11.412], [3.762, 1.81, 11.901], [7.616, 5.664, 11.901], [7.508, 0.203, 13.218], [3.654, 4.056, 13.218], [6.446, 3.076, 13.283], [2.592, 6.93, 13.283], [5.583, 5.907, 13.361], [1.729, 2.053, 13.361], [4.673, 1.04, 14.264], [0.82, 4.894, 14.264], [7.627, 2.069, 15.725], [3.773, 5.922, 15.725], [6.668, 6.916, 15.82], [2.814, 3.062, 15.82], [5.664, 4.065, 15.885], [1.81, 0.212, 15.885], [0.856, 4.966, 17.004], [4.71, 1.113, 17.004], [3.831, 3.979, 18.377], [7.685, 0.125, 18.377], [6.699, 2.982, 18.369], [2.845, 6.836, 18.369], [1.859, 1.991, 18.376], [5.712, 5.845, 18.376], [0.862, 4.961, 19.641], [4.716, 1.107, 19.641], [7.664, 2.022, 20.955], [3.81, 5.876, 20.955], [1.817, 0.162, 20.952], [5.671, 4.015, 20.952], [2.799, 3.034, 20.953], [6.653, 6.888, 20.954], [0.877, 4.979, 22.266], [4.731, 1.125, 22.266], [3.839, 3.99, 23.526], [7.693, 0.136, 23.526], [6.702, 3.002, 23.537], [2.848, 6.856, 23.537], [1.85, 2.017, 23.534], [5.704, 5.871, 23.534], [0.859, 4.999, 24.903], [4.713, 1.145, 24.903]]}}], "notes_on_the_results": {"notes": ["in cell 1 the two interfaces together are rich in the semiconductor's anions, as the search could choose among a face's endings and add atoms; a real contact with fewer to draw on could have another barrier", "the search could add or remove atoms at the chemical potentials given, as if from a reservoir, and the interface energy includes what that gained; had the two crystals been their only source, with pure elements left over, the same cells would give 0.97 J/m², or less if those elements reacted in turn"]}, "run_times": ["structure search with the learned potential PET-MAD (122 atoms): 824 s on 16 vCPUs (AMD EPYC).", "r²SCAN relaxation in our DFT code (122 atoms): 103 s on 16 vCPUs (AMD EPYC).", "r²SCAN single point in our DFT code (122 atoms): 465 s on 16 vCPUs (AMD EPYC)."]}